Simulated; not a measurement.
{"step": "Ni(CH2CHCH2)(Cp)* → Ni(cyclo[CCHCHCHCH])(CH2CHCH2)* + H*", "covered_by": "Ni(Cp)*, 1 in the cell, or 0.6 a nm²", "abbreviations": {"Cp": "cyclopentadienyl, C5H5"}, "face": "NiAl(110)", "about": "Part of a network of reactions for the thermal atomic layer deposition of NiAl on itself. The slab was cut from the crystal at rev-vdW-DF2's lattice (a = 2.881 Å), and is 6.2 Å thick, with its lowest 50% of atoms held and Al and Ni outermost. In rev-vdW-DF2 it had the lowest surface energy of 8 endings of 5 low-index faces that aren't polar, each in its smallest cell, at chemical potentials midway between those of the film's equilibria with its two neighbouring solids. In rev-vdW-DF2's tests of this slab with Cl, CO and an adatom, a finer k-mesh than the energies' moved an energy of adsorption by up to 0.02 eV (1.2%), a wider cell (where the site was the same) by 0.01 eV (1.1%), and more held layers by 0.04 eV (2.9%), where the percentages are of those energies' mean size.", "method": "Plane-wave PAW DFT in our DFT code. rev-vdW-DF2 made the structures and vibrations, from starts that learned potentials proposed, and r²SCAN+rVV10, optB88-vdW and RPBE are single points on those structures. optB88-vdW is close kin to rev-vdW-DF2, so their agreement shows little. RPBE has no dispersion, so it binds large fragments too weakly, to the slab and to each other. A star marks what is adsorbed. Energies are electronic, with no zero-point energy unless they say so. PET-MAD ran with D3 dispersion. The slab is Al56Ni56, with its lowest 56 atoms held, in a cell of 1.64 nm² by 25 Å, with a dipole correction. Its k-mesh is 2×2 shifted for structures and 3×3 for energies, which are extrapolated from a Gaussian smearing of 0.2 eV. Each energy had a search for lower electronic states. rev-vdW-DF2's also tested for a magnet, and the other methods have spin only where it found one. In a bond or a structure the slab's atoms are marked (s) and the layer's (l), and z is from the slab's highest atom under the layer alone. Atoms count as bonded within 1.22 times the sum of their covalent radii plus 0.1 Å, and hollows of different stacking aren't told apart. Wavenumbers are with the slab held still, so by the reduced mass the stretch of a bond to one of its atoms is too low, by up to about half where that atom is much the lighter. The layer is held still too, so the stretch of a heavy atom's bond to one of its light atoms can be several times too low. The layer's copies are spectators, and whatever the equation names is added to them. Every structure has that same count, which stay whole on the slab but are arranged anew, and its energy is taken against the layer alone, as its own search arranged it, which needn't be the lowest way. What is added can squeeze the spectators into the rest of a small cell, which can cost more than on a wide face at this coverage. Only a metal atom that is added, bare or in a complex, may bond to spectators, and not if one of its ligands is their like. Any other bond to one counts as another species, and so as another step. Whether such a layer would form, or last at a process's temperature, isn't tested here. Each reactant and product is at its lowest found, in a cell of its own with the whole layer. But Ni(CH2CHCH2)(Cp)* was sought by landing the free molecule, so a lower form may lie behind a barrier. A path may pass through such a form, and the values still count from the given one.", "the_layer_alone_in_rev-vdW-DF2": {"copies_by_their_bonds": {"Ni to 2 Al and 2 Ni": 1}}, "search": "The learned potential PET-MAD began 18 scans and 40 guesses with the bonds half made, tried tops in 64 further arrangements of the spectators, and refined the lowest. DFT tried 2 of its lowest paths, and a lower one may exist. Moves between sites, of the spectators too, are taken to be faster than the step.", "known_errors": ["Against 15 barriers of small molecules on Ru, Rh, Ir and NiAl, derived from measurements (three are those of functionals that match molecular beams, one of them RPBE), the mean absolute error was 0.41 eV (46% of the mean size) in rev-vdW-DF2, 0.50 (55%) in r²SCAN+rVV10, 0.35 (39%) in optB88-vdW and 0.16 (18%) in RPBE. On average rev-vdW-DF2 put the 7 from the gas 0.56 eV (77%) too low, the 5 splittings on the surface 0.29 eV (31%) too low and the 3 recombinations 0.28 eV (22%) too high. In rev-vdW-DF2, 29 differences between them of over 0.2 eV (0.87 on average) were 58% off, and 86% had the right sign. So rev-vdW-DF2 missed our pass mark (0.2 eV and 25%, with differences under 50% off and 85% right in sign). RPBE met it. Trends between faces are barely tested. No measured case had a halogen, a precursor or a large ligand, or was on Mo or a silicide.", "In all 26 whole reactions that were checked against tabulated enthalpies (of metal halides, carbonyls and RuO₄), all four methods put the way from the gaseous precursor to the film too far uphill, by a mean 1.6 to 1.9 eV a molecule (47% to 57% of the mean size). Their spread doesn't show this error, and how it's shared among the steps is unknown.", "That check is of clean faces. Among spectators only two values were checked, water's binding among O on Ru and CO's barrier to burning among O on Rh (with 0.44 of a layer, against the measured 0.5), and the mean absolute error was 0.18 eV (20% of the mean size) in rev-vdW-DF2, 0.33 (37%) in r²SCAN+rVV10, 0.18 (21%) in optB88-vdW and 0.27 (30%) in RPBE. These are too few for a pass.", "A lower arrangement may exist. A fragment that is no step's reactant has seldom had such a start.", "Of 161 random states and tops on covered faces, a search twice as long from another seed found one lower by over 0.1 eV for 29 (18%), by 1.12 eV at most, and only a higher one for 25. It found one for 1 of the 2 that had none.", "In 14 random cases with no spin in the narrower cells, VASP's r²SCAN+rVV10 gave the saddles' heights over their two ends within 0.008 eV of this program's on average (1.0% of their mean size), and 0.04 eV at worst."], "outcome": "The top is a saddle that was converged on DFT's forces, with a negative curvature along its mode. DFT relaxations from its two sides gave the structures before and after it. Those could stop at 0.05 eV/Å, so either may be a shelf and no true minimum. It's the highest point of a path of several stages, not all of which DFT followed. The reactants are still whole on both sides of this saddle, so it only changes how they're bound. ", "top_above_the_reactants_eV": {"covered": {"rev-vdW-DF2": 0.75, "r²SCAN+rVV10": 0.8, "optB88-vdW": 0.76, "RPBE": 1.25, "range": "0.50 eV, 56% of their mean size (0.05 eV without RPBE)"}, "clean": {"rev-vdW-DF2": 0.79, "r²SCAN+rVV10": 0.69, "optB88-vdW": 0.89, "RPBE": 1.32}}, "top_above_the_free_molecule_eV": {"covered": {"rev-vdW-DF2": 0.04, "r²SCAN+rVV10": 0.03, "optB88-vdW": -0.11, "RPBE": 1.55, "range": "1.66 eV, 384% of their mean size (0.15 eV without RPBE)", "signs": "differ"}, "clean": {"rev-vdW-DF2": 0.19, "r²SCAN+rVV10": 0.02, "optB88-vdW": 0.2, "RPBE": 1.5}}, "top_above_the_products_eV": {"covered": {"rev-vdW-DF2": 1.52, "r²SCAN+rVV10": 1.81, "optB88-vdW": 1.31, "RPBE": 1.16, "range": "0.65 eV, 45% of their mean size (0.50 eV without RPBE)"}, "clean": {"rev-vdW-DF2": 1.61, "r²SCAN+rVV10": 1.74, "optB88-vdW": 1.54, "RPBE": 1.18}}, "reaction_energy_eV": {"covered": {"rev-vdW-DF2": -0.77, "r²SCAN+rVV10": -1.01, "optB88-vdW": -0.55, "RPBE": 0.09, "range": "1.10 eV, 182% of their mean size (0.46 eV without RPBE)", "signs": "differ, but only by RPBE's"}, "clean": {"rev-vdW-DF2": -0.82, "r²SCAN+rVV10": -1.05, "optB88-vdW": -0.65, "RPBE": 0.15}}, "rise_of_the_top_from_the_clean_face_eV": {"rev-vdW-DF2": -0.15, "r²SCAN+rVV10": 0.0, "optB88-vdW": -0.31, "RPBE": 0.05, "range": "0.36 eV, 282% of their mean size (0.31 eV without RPBE)", "signs": "differ, but only by RPBE's"}, "rates": {"about": "By transition-state theory, at kT/h over the highest in free energy of the top and the two sides, with no tunnelling, diffusion or count of equivalent paths. Where two fragments meet, a constant is per site, and is to be multiplied by both coverages. The adsorbate's atoms vibrate harmonically on a rigid slab, with imaginary modes and those under 50 cm⁻¹ raised to that, which understates the entropy of what is loosely bound. They leave out the layer's own vibrations and the entropy of its arrangements.", "°C": [200, 300, 400], "forward": {"rev-vdW-DF2_zero_point_change_to_the_top_eV": -0.05, "rev-vdW-DF2_prefactor_over_the_top_at_300_°C_per_s": "1.8e+12", "log10_rate_constant_per_s": {"rev-vdW-DF2": [4.8, 6.1, 7.1], "r²SCAN+rVV10": [4.3, 5.7, 6.7], "optB88-vdW": [4.7, 6.1, 7.0], "RPBE": [-0.5, 1.7, 3.3], "range": [5.3, 4.4, 3.8], "range_without_RPBE": [0.5, 0.4, 0.4]}}, "backward": {"rev-vdW-DF2_zero_point_change_to_the_top_eV": 0.12, "rev-vdW-DF2_prefactor_over_the_top_at_300_°C_per_s": "2.5e+13", "log10_rate_constant_per_s": {"rev-vdW-DF2": [-4.2, -1.1, 1.1], "r²SCAN+rVV10": [-7.2, -3.6, -1.0], "optB88-vdW": [-1.9, 0.8, 2.7], "RPBE": [-0.3, 2.1, 3.8], "range": [6.9, 5.7, 4.8], "range_without_RPBE": [5.3, 4.4, 3.7]}}, "from_the_gas": {"about": "Of an ideal gas that is trapped at every collision, and then either leaves or takes this step, on 15 sites a nm². It assumes a free way to where the path begins, which may be a ready hole in the layer, so the real chance may be orders of magnitude lower.", "collisions_per_site_and_s_at_10_Pa": [6300.0, 5700.0, 5300.0], "log10_chance_per_collision_if_the_way_in_is_free": {"rev-vdW-DF2": [-5.2, -5.0, -4.8], "r²SCAN+rVV10": [-5.1, -4.9, -4.8], "optB88-vdW": [-3.6, -3.7, -3.7], "RPBE": [-21.3, -18.3, -16.2], "range": [17.7, 14.6, 12.5], "range_without_RPBE": [1.6, 1.3, 1.1]}}}, "in_rev-vdW-DF2": {"apart": {"Ni(CH2CHCH2)(Cp)*": "it lies clear of the slab", "Ni(cyclo[CCHCHCHCH])(CH2CHCH2)*": "Ni to 2 Al and 2 Ni; C to 1 Ni (×2); C to 1 Al and 1 Ni; C to 1 Al", "H*": "H to 1 Al and 2 Ni"}, "along_the_path": {"before": {"eV_against_the_top_on_the_structures_mesh": -0.74, "parting_C12–H13_Å": 1.09, "bonded": "it lies clear of the slab"}, "top": {"eV_against_the_top_on_the_structures_mesh": 0.0, "parting_C12–H13_Å": 1.1, "bonded": "Ni to 2 Al"}, "after": {"eV_against_the_top_on_the_structures_mesh": -0.58, "parting_C12–H13_Å": 1.14, "bonded": "Ni to 2 Al and 2 Ni; C to 1 Ni (×2); H to 1 Ni"}}, "at_the_top": {"bonds_to_the_slab_Å": {"Ni1–Al(s)": [2.75, 2.87]}, "own_bonds_Å": {"Ni1–C2": 2.06, "Ni1–C5": 1.99, "C2–C5": 1.42, "Ni1–C7": 2.1, "C5–C7": 1.41, "Ni1–C10": 2.24, "Ni1–C12": 2.0, "C10–C12": 1.43, "Ni1–C14": 2.25, "C12–C14": 1.43, "C14–C16": 1.44, "C10–C18": 1.44, "C16–C18": 1.39}, "bader_charge_e": -0.13, "bader_charges_e": {"Ni1": 0.29, "C2": -0.15, "C5": -0.07, "C7": -0.14, "C10": -0.11, "C12": -0.18, "C14": -0.11, "C16": -0.04, "C18": -0.04}, "work_function_eV": {"the_layer_alone": 4.55, "with_it": 4.05}, "wavenumbers_cm-1": "88i 40 58 61 83 93 100 122 145 185 210 292 311 365 389 494 565 592 674 725 729 784 792 803 825 859 877 889 893 905 935 954 995 1008 1012 1033 1108 1195 1212 1215 1302 1323 1367 1374 1435 1438 1472 2836 2963 3002 3067 3096 3106 3112 3114 3119 3133", "to_the_nearest_spectators_Å": ["C12–H(l) 2.55"], "structure_Å": "Ni1 0.00 0.00 2.38; C2 1.75 -0.99 2.82; H3 1.97 -1.65 1.97; H4 2.60 -0.39 3.17; C5 0.69 -1.32 3.70; H6 0.68 -0.92 4.71; C7 -0.48 -1.89 3.15; H8 -0.43 -2.53 2.26; H9 -1.37 -1.99 3.77; C10 -1.81 0.96 3.30; H11 -2.78 0.58 2.98; C12 -0.94 1.76 2.49; H13 -1.25 2.31 1.59; C14 0.22 2.06 3.27; H15 1.06 2.67 2.94; C16 -0.05 1.62 4.61; H17 0.63 1.73 5.46; C18 -1.28 0.96 4.63; H19 -1.73 0.47 5.49; Al(s) -1.00 -0.89 -0.02; Al(s) 1.39 0.79 0.00; H(l) -2.47 3.61 3.38"}}, "notes": ["Some of the clean face's values are from a cell of another width.", "In RPBE the reactant lies above the free molecule at this structure, so barriers and rates from that state mean little there."], "doubts": ["Some of these results are doubtful; see the notes after them."], "notes_on_the_results": {"doubts": ["Ni(cyclo[CCHCHCHCH])(CH2CHCH2)* has a ring that lies on the surface, and holds its Ni by only one carbon, so it's well on the way to splitting.", "Ni(cyclo[CCHCHCHCH])(CH2CHCH2)* on the clean face has a ring that lies on the slab, and holds its Ni by only one carbon, so it's well on the way to splitting."]}, "run_times": ["a search for a fragment's layers with the learned potential PET-MAD (200 atoms): 2,827 s on 16 vCPUs (AMD EPYC).", "anneals by molecular dynamics, and relaxations with a learned potential, and not DFT (123 atoms): 146 s on one shared H100.", "relaxations with a learned potential, and not DFT (123 atoms): 1 s on one shared H100.", "rev-vdW-DF2 relaxation of a slab in our DFT code, 4 runs (123 atoms): 384 to 423 s each on 16 vCPUs (AMD EPYC).", "rev-vdW-DF2 single point on a slab in our DFT code, with a search for lower electronic states, 3 runs (123 to 142 atoms): 55 to 1,145 s each on 16 vCPUs (AMD EPYC, Intel Xeon).", "a search for a fragment's poses with the learned potential PET-MAD (131 atoms): 911 s on 16 vCPUs (Intel Xeon).", "a search for a step's saddles with the learned potential PET-MAD, 2 runs (131 to 142 atoms): 1,163 to 2,638 s each on 16 vCPUs (AMD EPYC).", "a search for a fragment's poses among spectators with the learned potential PET-MAD (142 atoms): 584 s on 16 vCPUs (AMD EPYC).", "rev-vdW-DF2 search for a saddle and its ends in our DFT code, with the learned potential PET-MAD choosing the steps (142 atoms): 9,513 s on 16 vCPUs (Intel Xeon).", "r²SCAN+rVV10 single point on a slab in our DFT code, with a search for lower electronic states, 2 runs (123 to 142 atoms): 213 to 386 s each on 16 vCPUs (AMD EPYC).", "optB88-vdW single point on a slab in our DFT code, with a search for lower electronic states, 2 runs (123 to 142 atoms): 89 to 95 s each on 16 vCPUs (AMD EPYC).", "RPBE single point on a slab in our DFT code, with a search for lower electronic states, 2 runs (123 to 142 atoms): 48 to 78 s each on 16 vCPUs (AMD EPYC, Intel Xeon).", "rev-vdW-DF2 force constants of an adsorbate by finite differences in our DFT code, 4 runs (142 atoms): 762 to 894 s each on 16 vCPUs (AMD EPYC)."]}